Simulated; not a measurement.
{"title": "HF breaking the last Si–N back bond of (*N)SiF₃, with NH₃ as the proton's relay, on β-Si₃N₄(0001) with 6.0 OH and 6.0 NH per nm² (after 2 HF)", "sort": "cleavage of the last back bond", "process": "chemical etching, by neutral molecules or atoms in a vacuum, with no ions, light or solvent", "equation": "(*N)SiF₃ + HF(g) + NH₃(g) → *NH + NH₃(g) + SiF₄(g)", "notation": "A star marks an atom that is bound to the rest of the solid, a dot a dangling bond, and (g) one molecule or atom in the gas.", "surface": "β-Si₃N₄(0001) with 6.0 OH and 6.0 NH per nm². On the reacting Si atom, F took the place of OH. The surface had already been through (*N)₂(*NH)SiF + HF(g) → (*N)₂SiF₂···*NH₂. Then came (*N)₂SiF₂ + HF(g) → (*N)SiF₃ + *NH. Each earlier step gave the lowest such product that a search found, whatever its barrier.", "molecules": ["HF, hydrogen fluoride", "NH₃, ammonia"], "series": [{"series": "A molecule breaks one of a surface atom's bonds (the etchant: HF; the surface: β-Si₃N₄(0001) with 6.0 OH and 6.0 NH per nm²; the site: 1; the bond: to *N (a back bond); the atom's end groups: F₃; the atom's bonds to the solid: 1; the earlier steps: 2 × HF)", "what_changes": "the proton's relay", "here": "NH₃"}, {"series": "A molecule breaks one of a surface atom's bonds (the etchant: HF; the proton's relay: NH₃; the atom's end groups: F₃; the atom's bonds to the solid: 1; the earlier steps: 2 × HF; the kind of bond: one to the solid)", "what_changes": "the surface and its site", "here": "β-Si₃N₄(0001) with 6.0 OH and 6.0 NH per nm²; site 1; (*N)SiF₃; bond to *N (a back bond)"}, {"series": "A molecule breaks one of a surface atom's bonds (the etchant: HF; the proton's relay: NH₃; the surface: β-Si₃N₄(0001) with 6.0 OH and 6.0 NH per nm²; the site: 1; the atom's end groups at first: F; the kind of bond: one to the solid; the earlier steps' gas: HF)", "what_changes": "the number of earlier steps on that atom, and where an atom has unlike bonds the one that breaks", "here": "2, (*N)SiF₃, bond to *N (a back bond)"}], "method": {"slab": "The slab was cut from the bulk crystal, with five atomic planes. Its lowest layers are held at the bulk's places, and their cut bonds are capped with H. Its top was annealed with the learned potential PET-MAD-S 1.6, and r²SCAN+rVV10 then chose among several forms. For this record DFT relaxed all but the 60 held atoms of the slab's 153 (Si₄₅N₆₀H₃₇O₈F₃), in a periodic cell of 13.16 by 13.16 Å at 120° (1.50 nm²) that is 27.5 Å high. The cell's sides and the held atoms' places were set beforehand, with our DFT code, another plane-wave PAW code.", "dft": "Plane-wave PAW DFT in VASP 6.6.1, with a cutoff of 500 eV, the Γ point alone, Gaussian smearing of 0.01 eV and a dipole correction. Each gas is one molecule in a box, at the same cutoff. The PAW datasets are VASP's F_GW_new, H_GW, N_GW_new, O_GW_new and Si, whose projectors are applied in real space on slabs. Structures were converged on r²SCAN+rVV10's own forces, to 0.03 eV/Å unless a doubt says otherwise, by our optimiser, in which a learned potential only chooses the next point. Each energy is then a single point from a fresh start, with its total moment held at a whole number. Where a closed shell on a slab had orbitals that polarise easily, or a narrow gap, a start with opposed moments was tried too, and a triplet if that won, if the gap was narrow or, in r²SCAN+rVV10, if one atom had filled and empty levels close together. A molecule with a small gap was tried at other total moments. Other methods began from r²SCAN+rVV10's moments, and on a slab kept an open shell's total. The lowest state is given, and that search can miss a lower one. The values in HSE06-D3(BJ), rev-vdW-DF2 and RPBE are such single points on r²SCAN+rVV10's structures, and not those methods' own minima or saddles. RPBE has no dispersion term, so can put a state that dispersion binds, as it does a large adsorbed molecule, far too high. Short launches in RPBE start each run, seed its spins, and print the charges of r²SCAN+rVV10's orbitals, which they then hold still. Their energies and forces, of which VASP can warn, aren't used. HSE06's exact exchange is on VASP's coarser grid (PRECFOCK = Fast), which by an estimate puts about 1% of such cases off by 0.02 to 0.05 eV, or over 10% of a small value.", "search": "Paths were searched with the potential PET-MAD (PET-MAD-S 1.6, learned from r²SCAN without spin), with D3(BJ) added. From 1 choice of reacting atoms it relaxed 179 poses with the bonds half made, tried to climb from 26 of them to saddles, and drove the bonds from 16 other starts, and found 21 paths, repeats included. 6 of the lowest paths were then tried in DFT. The record gives one that runs downhill from the gas if there is one, and otherwise the lowest, preferring those without side reactions. Each saddle has a negative curvature in DFT, and was followed down on both sides. A lower path, or another reaction altogether, may exist. Any barrier between the gas and the path's start wasn't searched for in DFT. Beside those counts, a second search from 40 new starts, with another learned potential, offered DFT two further paths. The lowest product was also sought by a second search, from new starts. Adsorbed forms were then sought again, by 350 relaxations on PET-MAD, this time also keeping those in which a proton passes to a base. Some began on the nearby NH₂ groups, which was only tried for hydrogen halides. DFT relaxed 5 of the new forms, which gave the adsorbed complex.", "clusters": "A value “on a cluster” is the slab's in HSE06-D3(BJ), plus the named method's less HSE06-D3(BJ)'s on H18F4N4OSi5, which is cut from each structure around the reacting atoms, with H on its 11 cut bonds. A gas is its own cluster. Those runs are PySCF's, all-electron and scalar-relativistic (X2C), with density fitting and no counterpoise correction. The functionals are in x2c-TZVPPall with added diffuse functions, and the VV10 and rVV10 terms are evaluated on densities that were converged without them. Whatever the cluster leaves out, such as most of a molecule's binding by dispersion, stays the hybrid's. As a test of the cut, the change from r²SCAN+rVV10 to HSE06-D3(BJ) in the barrier differs by 0.04 eV between cluster and slab, or 3% of that value. In six steps of deposition, ωB97M-V's values on a cluster lay a mean 0.07 eV (6%) from its values on the whole slab in our DFT code, mostly binding more, and 0.19 eV (25%) for one adsorption.", "zero_point_terms": "They are harmonic, from the vibrations of 13 atoms at and around the reacting bonds, with all the others held. DFT's are from central differences of 0.03 Å, which soften the turning of an X–H, so that a free H₂'s or HF's reads up to about 200i cm⁻¹. "}, "known_errors": ["Where 17 saddles from the same search were set against experiments, mostly for small molecules on silicon and metals, r²SCAN+rVV10's energy from the gas was off by 0.38 eV on average (70% of their mean size), and too low in 16. Against seven measured activation energies of eliminations from silanes, halodisilanes and germanes in the gas, r²SCAN+rVV10 with zero-point terms was off by 0.18 eV on average (8%), and missed our mark on the changes between like reactions (0.28 eV off, or about 100% of their mean size). On those molecules ωB97M-V (7%) and CCSD(T) (5%) met our marks. The highest step of one atom's removal didn't predict the measured activation energies of eight whole etches of Si and SiO₂, and missed our mark. Three of those, all by halogens or their atoms, had a stage for which no path to a stable product was found, and the other five were off by 0.8 eV on average (about 80%). These checks, and any counts of repeated searches, are from calculations in our DFT code, another code. The quickest 26 of 28 steps that were searched afresh in both codes had the same sort of outcome, though in one a search found only a part of the path. Their r²SCAN+rVV10 barriers and other energies differed by a mean 0.018 eV (under 2%), and by at most 0.05 eV but for two reaction energies (0.13 and 0.28 eV), whose searches probably found different products. The other 2 weren't compared.", "In a random 44 steps with a whole barrier, a harder search from another seed moved that by a mean 0.04 eV (3%), and lowered no highest saddle by over 0.05 eV, but in two it found only a barrier 0.3 or 0.5 eV (5 or 48%) higher. Of eight with a partial or stray path, it lowered one by 1.05 eV (75% of those barriers' mean). Of 11 with no barrier, it gave a saddle in one. ", "Energies are electronic ones, extrapolated to no smearing, with no zero-point, thermal or entropy terms and no spin–orbit coupling. They hold for this slab and coverage, and the slab's size wasn't varied for this case.", "A lower adsorbed form may still lie nearby. ", "A surface that earlier steps prepared may not be in its lowest form. "], "doubts": ["Some of these results are doubtful; see the notes after them."], "reacting_bonds": {"mechanism_searched": "The reacting Si atom gains F, and the N atom from which it parts gains H. The proton goes by way of NH₃, which takes it and gives up one of its own.", "site_and_mechanism": "by a relay", "bonds_to_form": ["Si85–F154", "N156–H155", "N94–H157"], "bonds_to_break": ["F154–H155", "N156–H157", "Si85–N94"]}, "outcome": "4 saddles were found on the path. The step's largest rise is from intermediate 6 to the products apart. ", "values": [{"quantity": "barrier"}, {"quantity": "saddle's energy from the gas", "definition": "The energy of saddle 2 less that of the reactants apart. It's negative where the saddle lies below the gas's level.", "eV": {"HSE06-D3(BJ)": -0.15, "rev-vdW-DF2": -0.32, "RPBE": 0.79, "ωB97M-V on a cluster": -0.13}}, {"quantity": "reverse barrier"}, {"quantity": "largest rise", "definition": "Each method's own largest rise from one state to a later one, between the reactants and the products, among the states that it calculated. In r²SCAN+rVV10 it's from intermediate 6 to the products apart.", "eV": {"r²SCAN+rVV10": 1.45, "HSE06-D3(BJ)": 1.44, "rev-vdW-DF2": 1.32, "RPBE": 1.62, "ωB97M-V on a cluster": 1.35}}, {"quantity": "adsorption energy", "definition": "The energy of the adsorbed complex less that of the reactants apart. It's negative where the gas binds, and includes a proton's move to a base. Only places near the reacting sites were searched.", "eV": {"r²SCAN+rVV10": -1.73, "HSE06-D3(BJ)": -1.59, "rev-vdW-DF2": -1.64, "RPBE": -0.83, "ωB97M-V on a cluster": -1.44}}, {"quantity": "reaction energy", "definition": "The energy of the products apart less that of the reactants apart. It's negative where the step releases energy. The surface after was relaxed from this path's end, and may not be in its lowest form.", "eV": {"r²SCAN+rVV10": -0.6, "HSE06-D3(BJ)": -0.53, "rev-vdW-DF2": -0.58, "RPBE": -1.06, "ωB97M-V on a cluster": -0.53}}, {"quantity": "reaction energy to the lowest product found", "definition": "The same equation's energy, to the lowest product of a separate search over sites and conformers, which a learned potential proposed and DFT relaxed. No path to that product was calculated. This case's series take this value. Its route or site: by a relay. In it N94 is bonded to H157, Si91 and Si88; H157 is bonded to N94.", "eV": {"r²SCAN+rVV10": -0.72, "HSE06-D3(BJ)": -0.64, "rev-vdW-DF2": -0.7, "RPBE": -1.16}, "agreement": "The slab's 3 methods with dispersion agree on the sign, and span 0.08 eV, or 11% of r²SCAN+rVV10's value. RPBE, without dispersion, has the same sign as r²SCAN+rVV10."}, {"quantity": "reaction energy before anything leaves", "definition": "The energy of the path's end less that of the reactants apart.", "eV": {"r²SCAN+rVV10": -1.62, "HSE06-D3(BJ)": -1.5, "rev-vdW-DF2": -1.48, "RPBE": -1.09, "ωB97M-V on a cluster": -1.48}}, {"quantity": "desorption energy of what leaves", "definition": "The energy of the products apart less that of the path's end. It includes the surface's relaxation afterwards, and no barrier to it was searched for.", "eV": {"r²SCAN+rVV10": 1.01, "HSE06-D3(BJ)": 0.97, "rev-vdW-DF2": 0.9, "RPBE": 0.03, "ωB97M-V on a cluster": 0.95}}], "notes": ["In the adsorbed complex a proton is already shared or has passed to a base, and no other bond has changed. That is the lowest state found before the highest saddle.", "Where two minima follow each other on the path, the saddle between them wasn't located. They can differ in conformation or in bonding."], "states": {"about": "All of these are r²SCAN+rVV10's, unless a key names another method. An atom's number is its place in the cell, and a bonded neighbour is any atom within about 1.3 times the sum of the covalent radii, which at a saddle can be a mere contact. Energies count from the surface before the step, with any arriving gas far away. An imaginary wavenumber is from DFT's curvature along a direction that the optimiser's model gave, so its size is roughly a lower limit. Stiff vibrations are the harmonic ones above 1300 cm⁻¹, of the atoms around the reacting bonds alone. A slab's gap and edges are those of the whole thin slab at its k-points, surface states and underside included, so they aren't the material's own. Where a molecule has no bound empty level, its LUMO is a state of its box. The dipole is the whole cell's, and is positive where its positive end is on top. Bader's charges are from VASP's smooth valence density, in basins that critic2 found, and in tests lay up to 0.23 e from those of our DFT code (about 6% of Si's, and 10% of H's). ", "in_order": [{"state": "the surface before the step", "is": "a minimum", "lengths_Å": {"Si85–N94": 1.71}, "bonded_neighbours_Å": {"Si85": "F149 1.57, F150 1.57, F152 1.59, N94 1.71", "N94": "Si85 1.71, Si91 1.75, Si88 1.76"}, "bader_charges_e": {"Si85": 3.23, "N94": -2.3}, "gap_eV": {"r²SCAN+rVV10": 4.6, "HSE06-D3(BJ)": 5.02}, "band_edges_from_the_vacuum_eV": {"r²SCAN+rVV10": {"highest_filled": -6.47, "lowest_empty": -1.87}, "HSE06-D3(BJ)": {"highest_filled": -7.11, "lowest_empty": -2.09}}, "dipole_e_Å": -1.09}, {"state": "the first arriving gas", "is": "a molecule of HF", "lengths_Å": {"F154–H155": 0.92}, "stiff_vibrations_per_cm": [4055], "bonded_neighbours_Å": {"F154": "H155 0.92", "H155": "F154 0.92"}, "bader_charges_e": {"F154": -0.77, "H155": 0.77}, "homo_lumo_gap_eV": {"r²SCAN+rVV10": 9.72, "HSE06-D3(BJ)": 10.73}}, {"state": "the second arriving gas", "is": "a molecule of NH₃", "lengths_Å": {"N156–H157": 1.01}, "stiff_vibrations_per_cm": [1663, 1665, 3449, 3570, 3574], "bonded_neighbours_Å": {"N156": "H158 1.01, H157 1.01, H159 1.01", "H157": "N156 1.01"}, "bader_charges_e": {"N156": -1.23, "H157": 0.41}, "homo_lumo_gap_eV": {"r²SCAN+rVV10": 6.21, "HSE06-D3(BJ)": 6.75}}, {"state": "the adsorbed complex", "is": "a minimum off the path, the lowest that was found before the step's heavy atoms react, which may lie at another site", "energy_eV": -1.73, "lengths_Å": {"N156–H155": 1.09, "F154–H155": 1.44, "N156–H157": 1.04, "F154–H140": 1.68, "H157–O133": 1.7}, "bonded_neighbours_Å": {"O133": "H135 0.98, Si86 1.65", "H140": "O137 0.98", "F154": "none", "H155": "N156 1.09", "N156": "H158 1.01, H159 1.02, H157 1.04, H155 1.09", "H157": "N156 1.04"}, "bader_charges_e": {"O133": -1.5, "H140": 0.7, "F154": -0.81, "H155": 0.61, "N156": -1.35, "H157": 0.57, "sum over the atoms from the gas": 0.04}, "gap_eV": {"r²SCAN+rVV10": 4.64, "HSE06-D3(BJ)": 5.04}, "dipole_e_Å": -0.56}, {"state": "the path's start", "is": "a minimum", "energy_eV": -1.32, "lengths_Å": {"Si85–F154": 3.44, "N156–H155": 1.3, "N94–H157": 3.9, "F154–H155": 1.12, "N156–H157": 1.02, "Si85–N94": 1.7}}, {"state": "saddle 1", "is": "a saddle", "energy_eV": -0.84, "lengths_Å": {"Si85–F154": 2.26, "N156–H155": 1.16, "N94–H157": 3.81, "F154–H155": 1.27, "N156–H157": 1.03, "Si85–N94": 1.73}, "angles_deg": {"H155–F154–Si85": 111, "N94–Si85–F154": 95, "F154–H155–N156": 168, "H157–N156–H155": 99, "N156–H157–N94": 110, "Si85–N94–H157": 73}, "imaginary_wavenumber_per_cm": 202, "stiff_vibrations_per_cm": [1426, 1554, 1590, 1689, 1800, 3336, 3521, 3590], "bonded_neighbours_Å": {"Si85": "F150 1.60, F152 1.60, F149 1.60, F154 2.26, N94 1.73", "N94": "Si85 1.73, Si91 1.76, Si88 1.76", "F154": "Si85 2.26", "H155": "N156 1.16", "N156": "H158 1.01, H159 1.01, H157 1.03, H155 1.16", "H157": "N156 1.03"}, "bader_charges_e": {"Si85": 3.23, "N94": -2.29, "F154": -0.8, "H155": 0.63, "N156": -1.29, "H157": 0.53}, "gap_eV": {"r²SCAN+rVV10": 4.64, "HSE06-D3(BJ)": 5.05}, "dipole_e_Å": -0.26}, {"state": "intermediate 1", "is": "a minimum", "energy_eV": -1.38, "lengths_Å": {"Si85–F154": 1.67, "N156–H155": 1.03, "N94–H157": 3.43, "F154–H155": 1.8, "N156–H157": 1.07, "Si85–N94": 1.78}}, {"state": "intermediate 2", "is": "a minimum", "energy_eV": -1.54, "lengths_Å": {"Si85–F154": 1.62, "N156–H155": 1.02, "N94–H157": 3.33, "F154–H155": 4.24, "N156–H157": 1.05, "Si85–N94": 1.79}}, {"state": "saddle 2", "is": "a saddle", "lengths_Å": {"Si85–F154": 1.61, "N156–H155": 1.02, "N94–H157": 1.23, "F154–H155": 2.28, "N156–H157": 1.45, "Si85–N94": 1.97}, "angles_deg": {"H155–F154–Si85": 103, "N94–Si85–F154": 100, "F154–H155–N156": 117, "H157–N156–H155": 104, "N156–H157–N94": 171, "Si85–N94–H157": 91}, "imaginary_wavenumber_per_cm": 553, "stiff_vibrations_per_cm": [1511, 1562, 1647, 1656, 3441, 3560, 3578], "bonded_neighbours_Å": {"Si85": "F154 1.61, F149 1.62, F152 1.65, F150 1.66, N94 1.97", "N94": "H157 1.23, Si91 1.81, Si88 1.84, Si85 1.97", "F154": "Si85 1.61", "H155": "N156 1.02", "N156": "H159 1.01, H158 1.02, H155 1.02", "H157": "N94 1.23"}, "bader_charges_e": {"Si85": 3.25, "N94": -2.1, "F154": -0.84, "N156": -1.26, "H157": 0.5}, "gap_eV": {"r²SCAN+rVV10": 4.6, "HSE06-D3(BJ)": 5.04}, "dipole_e_Å": -1.01}, {"state": "intermediate 3", "is": "a minimum", "energy_eV": -0.74, "lengths_Å": {"Si85–F154": 1.61, "N156–H155": 1.02, "N94–H157": 1.04, "F154–H155": 3.74, "N156–H157": 2.29, "Si85–N94": 1.91}}, {"state": "intermediate 4", "is": "a minimum", "energy_eV": -0.61, "lengths_Å": {"Si85–F154": 1.64, "N156–H155": 1.02, "N94–H157": 1.03, "F154–H155": 3.64, "N156–H157": 3.08, "Si85–N94": 2.17}, "other_bonds_since_the_reactants": "Si85–N99 formed"}, {"state": "saddle 3", "is": "a saddle", "energy_eV": -0.6, "lengths_Å": {"Si85–F154": 1.64, "N156–H155": 1.02, "N94–H157": 1.03, "F154–H155": 3.66, "N156–H157": 3.1, "Si85–N94": 2.18}, "angles_deg": {"H155–F154–Si85": 123, "N94–Si85–F154": 82, "F154–H155–N156": 104, "H157–N156–H155": 55, "N156–H157–N94": 134, "Si85–N94–H157": 83}, "stiff_vibrations_per_cm": [1649, 1673, 3291, 3415, 3519, 3556], "bonded_neighbours_Å": {"Si85": "F154 1.64, F152 1.65, F150 1.66, F149 1.67, N99 1.97, N94 2.18", "N94": "H157 1.03, Si91 1.79, Si88 1.84, Si85 2.18", "F154": "Si85 1.64", "H155": "N156 1.02", "N156": "H159 1.01, H158 1.02, H155 1.02", "H157": "N94 1.03"}, "bader_charges_e": {"Si85": 3.25, "N94": -2.0, "F154": -0.85, "H155": 0.46, "N156": -1.31, "H157": 0.48}, "gap_eV": {"r²SCAN+rVV10": 4.64, "HSE06-D3(BJ)": 5.01}, "dipole_e_Å": -0.97, "other_bonds_since_the_reactants": "Si85–N99 formed"}, {"state": "intermediate 5", "is": "a minimum", "energy_eV": -0.72, "lengths_Å": {"Si85–F154": 1.63, "N156–H155": 1.02, "N94–H157": 1.02, "F154–H155": 3.77, "N156–H157": 3.61, "Si85–N94": 2.87}, "other_bonds_since_the_reactants": "Si85–N99 formed"}, {"state": "intermediate 6", "is": "a minimum", "energy_eV": -2.05, "lengths_Å": {"Si85–F154": 1.63, "N156–H155": 1.01, "N94–H157": 1.02, "F154–H155": 6.48, "N156–H157": 4.97, "Si85–N94": 3.86}, "stiff_vibrations_per_cm": [1644, 1671, 3376, 3388, 3507, 3563], "bonded_neighbours_Å": {"Si85": "F154 1.63, F152 1.64, F150 1.66, F149 1.69, O138 1.92, N99 1.99", "N94": "H157 1.02, Si88 1.73, Si91 1.74", "F154": "Si85 1.63", "H155": "N156 1.01", "N156": "H155 1.01, H159 1.02, H158 1.02", "H157": "N94 1.02"}, "bader_charges_e": {"Si85": 3.29, "N94": -2.01, "F154": -0.84, "H155": 0.44, "N156": -1.31, "H157": 0.49}, "gap_eV": {"r²SCAN+rVV10": 4.63, "HSE06-D3(BJ)": 5.0}, "dipole_e_Å": -1.01, "other_bonds_since_the_reactants": "Si85–N99 and Si85–O138 formed"}, {"state": "saddle 4", "is": "a saddle", "energy_eV": -1.15, "lengths_Å": {"Si85–F154": 1.57, "N156–H155": 1.01, "N94–H157": 1.02, "F154–H155": 6.46, "N156–H157": 4.88, "Si85–N94": 4.1}, "angles_deg": {"H155–F154–Si85": 65, "N94–Si85–F154": 153, "F154–H155–N156": 98, "H157–N156–H155": 93, "N156–H157–N94": 92, "Si85–N94–H157": 32}, "stiff_vibrations_per_cm": [1646, 1670, 3394, 3457, 3509, 3560], "bonded_neighbours_Å": {"Si85": "F150 1.57, F154 1.57, F149 1.58, F152 1.58", "N94": "H157 1.02, Si88 1.73, Si91 1.74", "F154": "Si85 1.57", "H155": "N156 1.01", "N156": "H155 1.01, H159 1.02, H158 1.02", "H157": "N94 1.02"}, "bader_charges_e": {"Si85": 3.29, "N94": -1.98, "F154": -0.83, "H155": 0.43, "N156": -1.3, "H157": 0.46}, "gap_eV": {"r²SCAN+rVV10": 4.61, "HSE06-D3(BJ)": 5.04}, "dipole_e_Å": -0.53}, {"state": "the path's end", "is": "a minimum", "energy_eV": -1.62, "lengths_Å": {"Si85–F154": 1.56, "N156–H155": 1.01, "N94–H157": 1.01, "F154–H155": 6.67, "N156–H157": 5.49, "Si85–N94": 3.99}, "stiff_vibrations_per_cm": [1643, 1675, 3382, 3502, 3536, 3563], "bonded_neighbours_Å": {"Si85": "F150 1.55, F154 1.56, F152 1.57, F149 1.57", "N94": "H157 1.01, Si88 1.71, Si91 1.71", "F154": "Si85 1.56", "H155": "N156 1.01", "N156": "H155 1.01, H159 1.02, H158 1.02", "H157": "N94 1.01"}, "bader_charges_e": {"Si85": 3.29, "N94": -2.02, "F154": -0.82, "H155": 0.43, "N156": -1.3}, "gap_eV": {"r²SCAN+rVV10": 4.29, "HSE06-D3(BJ)": 4.92}, "dipole_e_Å": -0.21}, {"state": "the surface after the step", "is": "a minimum", "lengths_Å": {"N94–H157": 1.01}, "stiff_vibrations_per_cm": [3519], "bonded_neighbours_Å": {"N94": "H157 1.01, Si91 1.71, Si88 1.71", "H157": "N94 1.01"}, "bader_charges_e": {"N94": -2.02}, "gap_eV": {"r²SCAN+rVV10": 4.62, "HSE06-D3(BJ)": 5.04}, "band_edges_from_the_vacuum_eV": {"r²SCAN+rVV10": {"highest_filled": -5.89, "lowest_empty": -1.27}, "HSE06-D3(BJ)": {"highest_filled": -6.51, "lowest_empty": -1.47}}, "dipole_e_Å": -0.61}, {"state": "the first leaving gas", "is": "a molecule of NH₃", "lengths_Å": {"N156–H155": 1.01}, "stiff_vibrations_per_cm": [1665, 1666, 3454, 3575, 3577], "bonded_neighbours_Å": {"H155": "N156 1.01", "N156": "H158 1.01, H155 1.01, H159 1.01"}, "bader_charges_e": {"H155": 0.42, "N156": -1.25}, "homo_lumo_gap_eV": {"r²SCAN+rVV10": 6.2, "HSE06-D3(BJ)": 6.75}}, {"state": "the second leaving gas", "is": "a molecule of SiF₄", "lengths_Å": {"Si85–F154": 1.56}, "bonded_neighbours_Å": {"Si85": "F152 1.56, F150 1.56, F149 1.56, F154 1.56", "F154": "Si85 1.56"}, "bader_charges_e": {"Si85": 3.3, "F154": -0.82}, "homo_lumo_gap_eV": {"r²SCAN+rVV10": 10.5, "HSE06-D3(BJ)": 11.51}}]}, "structures": {"about": "Positions in Å of the reacting groups and the atoms that hold them, with the vacuum along +z. The minima and saddles are r²SCAN+rVV10's. The slab is periodic in its plane, so two bonded atoms may be printed a cell apart.", "the path's start": "Si85 1.92 3.08 14.97; Si88 3.94 4.06 13.06; Si91 1.14 5.23 13.08; N94 2.25 3.96 13.56; N99 -0.18 2.38 12.95; F149 2.72 3.67 16.20; F150 0.45 2.96 15.53; F152 2.39 1.58 14.78; F154 5.13 2.19 15.85; H155 5.26 3.15 16.42; N156 5.33 4.31 16.99; H157 4.87 4.89 16.29; H158 4.81 4.35 17.85; H159 6.27 4.66 17.14", "saddle 1": "Si85 1.94 3.05 15.10; Si88 3.95 4.05 13.11; Si91 1.17 5.20 13.12; N94 2.28 3.96 13.66; N99 -0.17 2.41 12.93; F149 2.40 3.80 16.44; F150 0.38 3.05 15.48; F152 2.03 1.47 14.80; F154 4.08 2.43 15.46; H155 4.64 3.21 16.30; N156 5.08 4.10 16.90; H157 4.99 4.84 16.19; H158 4.50 4.31 17.70; H159 6.05 3.99 17.17", "saddle 2": "Si85 1.59 2.60 15.02; Si88 3.93 4.04 13.12; Si91 1.12 5.27 13.12; N94 2.24 4.04 13.84; N99 -0.17 2.43 12.96; F149 0.54 3.65 15.67; F150 0.52 1.39 15.36; F152 2.39 1.48 14.11; F154 2.71 2.66 16.18; H155 2.78 4.86 16.74; N156 2.49 5.54 16.04; H157 2.44 4.77 14.81; H158 1.55 5.85 16.25; H159 3.14 6.32 16.07", "saddle 3": "Si85 0.86 2.48 14.59; Si88 3.81 4.06 13.04; Si91 1.08 5.43 13.10; N94 2.05 4.01 13.58; N99 -0.05 1.96 12.93; F149 -0.44 3.52 14.72; F150 0.06 1.26 15.37; F152 2.13 1.48 14.23; F154 1.58 3.11 15.92; H155 3.30 6.34 15.88; N156 2.55 7.02 15.99; H157 2.27 4.29 14.55; H158 1.68 6.50 16.03; H159 2.69 7.47 16.88", "saddle 4": "Si85 -0.16 1.78 15.89; Si88 3.94 4.04 13.04; Si91 1.15 5.20 13.04; N94 2.24 3.88 13.31; N99 -0.18 2.22 12.98; F149 -1.13 2.98 15.57; F150 0.11 0.45 15.09; F152 1.26 2.47 15.96; F154 -0.60 1.30 17.31; H155 0.78 7.59 16.87; N156 0.40 7.75 15.94; H157 2.09 3.49 14.25; H158 0.21 6.84 15.53; H159 -0.50 8.20 16.05", "the path's end": "Si85 1.31 1.28 16.15; Si88 3.94 4.05 13.06; Si91 1.13 5.17 13.03; N94 2.26 3.92 13.32; N99 -0.15 2.31 12.97; F149 0.55 2.65 16.10; F150 0.29 0.13 15.88; F152 2.43 1.28 15.06; F154 1.96 1.10 17.55; H155 0.69 7.61 16.83; N156 0.36 7.73 15.88; H157 1.81 3.03 13.46; H158 0.22 6.81 15.47; H159 -0.57 8.15 15.94"}, "notes_on_the_results": {"doubts": ["The crystal's own narrow channels run straight through the slab, to its held back. Its lowest empty level lies at its back.", "The path's start lies 0.41 eV above the adsorbed complex. No path up to it was converged, so a higher saddle may lie there."]}, "run_times": ["search for the lowest product with the learned potential PET-MAD and D3(BJ), 5 runs (151 to 159 atoms): 343 to 839 s each on 16 vCPUs (AMD EPYC, Intel Xeon).", "relaxations with the learned potential PET-MAD and D3(BJ) (153 atoms): 761 s on 8 vCPUs (AMD EPYC).", "search for the step's paths with the learned potential PET-MAD and D3(BJ) (159 atoms): 15,105 s on 16 vCPUs (AMD EPYC).", "starts for a second search with the learned potential PET-MAD and D3(BJ) (159 atoms): 745 s on 8 vCPUs (AMD EPYC).", "searches for saddles and their ends with a learned potential, and not DFT (159 atoms): 209 s on one shared H100.", "single points on a second search's paths with the learned potential PET-MAD and D3(BJ) (159 atoms): 218 s on 4 vCPUs (Intel Xeon).", "first guesses at the step's saddles with the learned potential PET-MAD and D3(BJ) (155 atoms): 398 s on 16 vCPUs (Intel Xeon).", "relaxations with a learned potential, and not DFT (150 atoms): 25 s on one shared H100.", "checks of the proposed structures with the learned potential PET-MAD and D3(BJ) (155 atoms): 46 s on 8 vCPUs (Intel Xeon).", "search for adsorbed complexes with the learned potential PET-MAD and D3(BJ), 3 runs (159 atoms): 1,038 to 1,444 s each on 16 vCPUs (AMD EPYC, Intel Xeon).", "single points of a molecule or a capped cluster in HSE06-D3(BJ), ωB97M-V, r²SCAN+rVV10, in a triple-zeta basis, in PySCF, 8 runs (26 to 32 atoms): 343 to 788 s each on 16 vCPUs (AMD EPYC, Intel Xeon).", "single points of a molecule or a capped cluster in HSE06-D3(BJ), ωB97M-V, r²SCAN+rVV10, in a triple-zeta basis, in PySCF, 5 runs (2 to 23 atoms): 10 to 216 s each on 8 vCPUs (AMD EPYC, Intel Xeon)."]}